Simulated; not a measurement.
{"formula": "EuRhF6", "space_group": "P-1", "property": "effective masses", "method": {"name": "r²SCAN without spin–orbit coupling or phonons, as the bare bands' conductivity masses, averaged over each edge's carriers at 300 K", "program": "The DFT code and BoltzTraP2 26.3.1"}, "notes": ["A carrier's mass is the harmonic mean over directions.", "The distance to the next band is the least at one k-point, among the states within 0.1 eV of the edge.", "A density-of-states mass is that of one band with both spins which would hold as many carriers.", "Spin–orbit coupling on its heavy atoms can change the masses markedly.", "The moments are held in their order, which a real crystal may have lost at 300 K. Another order, even of nearly the same energy, can halve or double a heavy mass.", "Coordinates of k are in the reciprocal axes of the conventional cell.", "The remaining notes are on the crystal's structure and ground state.", "r²SCAN puts Eu's filled 4f levels too high, which narrows the gap of a compound of divalent Eu or closes it, and its volume can be 5% too small. It also binds trivalent Eu too weakly, by about 0.6 eV for each Eu atom beyond its usual error, in our test against measurement.", "Beside the open 4f shell of trivalent Ce, Eu or Yb, the gap in r²SCAN usually opens at the 4f levels, and was 4 to 8 times too narrow in our tests on five oxides.", "r²SCAN can choose the wrong magnetic order, or give one to a crystal that really has none."], "caution": "Some of these results are doubtful; see the notes after them.", "structure": {"cell": {"a": 5.118, "b": 5.266, "c": 5.706, "alpha": 64.86, "beta": 65.79, "gamma": 62.12}, "sites": [["Eu", "1a", 0, 0, 0], ["Rh", "1h", 0.5, 0.5, 0.5], ["F", "2i", 0.132, 0.7252, 0.7274], ["F", "2i", 0.265, 0.5705, 0.2657], ["F", "2i", 0.4194, 0.1292, 0.7387]], "relaxed_in": "r²SCAN", "starting_structure": "a calculated one from the Alexandria database"}, "values": {"electron_mass_mₑ": 11, "electron_masses_by_direction_mₑ": {"at 17° from [1−1−1]": 6.3, "at 24° from the normal to the ac plane": 12, "at 18° from a": 30}, "electron_density_of_states_mass_mₑ": 13, "effective_density_of_conduction_states_at_300_K_per_cm3": 1.1e+21, "conduction_bottom_at": "zone-boundary point k = (0, 0.5, 0.5)", "distance_to_the_next_conduction_band_of_its_spin_eV": 2.31, "distance_to_the_conduction_bottom_of_the_other_spin_eV": 2.39, "hole_mass_mₑ": 5.1, "hole_masses_by_direction_mₑ": {"at 2° from c": 3.1, "at 6° from [1−10]": 5.5, "at 13° from [11−1]": 12}, "hole_density_of_states_mass_mₑ": 5.2, "effective_density_of_valence_states_at_300_K_per_cm3": 3e+20, "valence_top_at": "zone-boundary point k = (0, 0, 0.5)", "distance_to_the_next_valence_band_of_its_spin_eV": 0.04, "distance_to_the_valence_top_of_the_other_spin_eV": 0.23}, "ground_state": {"method": "r²SCAN", "program": "dft", "energy_above_hull_meV_per_atom": 56, "magnetic_order": "ferromagnetic"}, "notes_on_the_results": {"notes": ["HSE06 puts the conduction bottom at zone-boundary point k = (0, 0, 0.5), so the electrons' masses may differ from these.", "The gap of these bands, 0.10 eV, is well under HSE06's, 2.28, so their edges may be other states than the real ones, or have other shapes.", "The remaining notes are on the crystal's structure and ground state.", "The crystal's relaxation began in space group R-3 with 8 atoms in the primitive cell, and didn't keep that symmetry.", "Its Eu has a moment of about 6 μB, which marks it as trivalent, or nearly so. The real trivalent ion has no moment in its ground state, since its orbital moment, which is left out here, cancels its spin. r²SCAN also puts its one empty majority-spin 4f level at or just above the Fermi level, which closes any real gap or makes it far too narrow."], "on_the_method": {"known_error": "We have no test on magnets or on bands as narrow as its electrons' and holes', whose masses depend strongly on the functional, and whose real carriers often hop as small polarons."}}, "run_times": {"this_property": ["r²SCAN single point with band energies, 5 runs (8 atoms, 392 k-points, spin-polarised): from 22 s (bands at 301 k-points) to 45 s (bands at 226 k-points) on 16 vCPUs (Intel Xeon), summing to 2.8 min.", "BoltzTraP2, band interpolation and Boltzmann transport (8 atoms, 7 bands, 487 irreducible k-points): 7 s on 4 vCPUs (AMD EPYC).", "Together these used 45 vCPU-minutes."]}}